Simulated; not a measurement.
{"material": "amorphous Ta₅₄Si₁₈Hf₁₇Al₁₁ oxide", "family": "optical oxide films and glasses", "design": {"base": "Ta", "second": "Al", "second_percent": 11, "third": "Si", "third_percent": 18, "fourth": "Hf", "fourth_percent": 17}, "nominal_atomic_percent": {"Al": 3.42, "Hf": 5.29, "O": 68.9, "Si": 5.6, "Ta": 16.8}, "method": "One cell of this glass, which learned potentials quenched from the melt and DFT then relaxed. One cell's values scatter about the glass's. Springs kept the hot anions from pairing. So fast a quench leaves more disorder than a real glass has, and the composition may really crystallise or unmix. VASP then calculated the cells in r²SCAN+rVV10 at one k-point, without spin. A cell counts as relaxed if no force is over 0.15 eV/Å. A learned potential proposes how the ions follow a strain or a field, and directions in which it slides are pinned. That can leave one cell's modulus a fifth too high. The moduli are Voigt's averages, an upper bound. Neighbours are counted within 1.32 times the cation's usual distance to its three nearest anions, and their means are over the cations. The mean bond length averages each kind of bond's median. The formation energy is from the elements' crystals and molecules, whose runs had their own cutoff and k-meshes, with no correction. The electrons' responses are plain r²SCAN's. The spectrum is of independent electrons on a finer mesh, with the empty bands raised by HSE06's shift. Tauc's line is fitted where α is 30,000 to 200,000 per cm, and no gap is given where it ends well below the cells' lowest transitions. The index is at 633 nm, from ε∞ in a finite field, with that spectrum's dispersion.", "check_against_measurements": {"summary": "Against measurements on dense films and bulk glasses of oxides and oxynitrides, this method's mean error, and its root-mean-square error in a change, were: density 1% low and 5% (45 cases); Young's modulus 18% low and 21% (29 cases); index 1% high and 3% (34 cases); dielectric constant κ 3% low and 37% (76 cases); Tauc gap 13% low and 23% (31 cases, and 1 with no value). Over amorphous materials of all sorts, they were 1% high and 2% for 50 bond lengths, and 1% high and 13% for 53 coordination numbers. No formation energy or thermal conductivity was compared.", "properties": {"density": {"bar": "met", "least_change_taken_as_resolved": "12%"}, "Young's modulus": {"bar": "missed, with an error in a change of 21% (23% among films), against a bar of 11% and 64% for predicting no change", "least_change_taken_as_resolved": "26%"}, "refractive index": {"bar": "missed, with an error in a change of 4.1% among films, against a bar of 3.5% and 19% for predicting no change", "least_change_taken_as_resolved": "7%"}, "dielectric constant κ": {"bar": "missed, with an error in a change of 37% (45% among films), against a bar of 15% and 90% for predicting no change", "least_change_taken_as_resolved": "57%"}, "Tauc gap": {"bar": "missed, with an error in a change of 23%, against a bar of 9% and 39% for predicting no change", "least_change_taken_as_resolved": "26%"}, "mean bond length": {"bar": "missed, with an error in a change of 2.7% among films, against a bar of 2% and 22% for predicting no change", "least_change_taken_as_resolved": "4%"}, "mean coordination number": {"bar": "missed, with an error in a change of 13% (15% among films), against a bar of 10% and 69% for predicting no change", "least_change_taken_as_resolved": "17%"}}}, "atoms_in_the_cell": {"Al": 3, "Hf": 5, "O": 69, "Si": 6, "Ta": 17}, "density_g_per_cm3": 6.694, "youngs_modulus_gpa": 97.509, "mean_coordination": 5.323, "mean_bond_length_angstrom": 1.927, "formation_energy_ev_per_atom": -3.123, "static_dielectric_constant": 13.484, "refractive_index": 1.961, "tauc_gap_ev": 4.858, "bulk_modulus_gpa": 94.649, "shear_modulus_gpa": 36.705, "electronic_dielectric_constant": 3.721, "hse06_gap_between_levels_at_gamma_ev": 4.82, "failures": [], "structure_from_the_learned_potential": {"cubic_cell_side_angstrom": 11.019, "positions_angstrom": {"Al": [[9.867, 7.082, 4.165], [3.452, 1.451, 6.392], [10.395, 7.726, 1.178]], "Hf": [[5.375, 7.941, 2.302], [4.86, 4.146, 9.561], [8.26, 4.09, 4.853], [2.426, 8.095, 3.369], [6.483, 10.684, 8.387]], "O": [[7.554, 8.311, 1.509], [8.204, 7.418, 8.653], [5.962, 9.427, 6.644], [6.398, 9.294, 3.488], [8.735, 8.411, 4.335], [0.693, 3.004, 0.356], [4.425, 0.832, 7.789], [1.256, 5.705, 10.517], [3.926, 3.198, 5.987], [1.766, 1.587, 6.811], [0.128, 0.048, 0.22], [5.92, 6.829, 9.334], [2.927, 7.337, 10.505], [3.749, 2.535, 9.83], [3.499, 0.604, 4.829], [2.598, 8.583, 5.491], [6.294, 4.076, 5.0], [6.388, 2.81, 1.322], [11.017, 9.229, 9.326], [1.104, 3.803, 8.76], [9.638, 10.969, 3.53], [0.387, 7.936, 4.425], [2.238, 4.894, 1.561], [10.825, 4.233, 2.798], [2.146, 10.926, 9.658], [6.817, 7.228, 5.994], [1.118, 7.421, 7.832], [4.216, 0.36, 0.641], [5.434, 8.163, 0.268], [7.222, 9.536, 9.91], [6.818, 3.77, 9.879], [4.482, 7.699, 4.252], [1.579, 10.231, 2.896], [9.751, 6.614, 2.42], [9.489, 7.665, 10.698], [1.469, 5.161, 6.595], [8.168, 4.452, 2.618], [1.941, 3.47, 4.118], [10.479, 5.781, 8.846], [2.306, 6.186, 4.138], [3.443, 7.072, 1.887], [5.353, 0.848, 2.828], [3.862, 9.476, 2.648], [7.977, 10.667, 5.191], [2.736, 1.859, 2.198], [5.938, 6.022, 2.632], [8.423, 3.977, 6.858], [4.647, 9.801, 9.273], [7.436, 5.957, 0.316], [7.628, 0.088, 1.598], [9.409, 3.032, 9.373], [4.41, 5.61, 5.951], [9.465, 5.615, 4.892], [8.259, 9.944, 7.653], [4.85, 4.896, 0.36], [3.486, 5.342, 8.694], [4.018, 7.748, 7.65], [9.764, 4.908, 0.503], [1.102, 7.464, 1.492], [10.965, 0.727, 8.575], [10.212, 1.079, 6.026], [0.187, 1.697, 2.539], [6.002, 0.904, 10.09], [9.977, 9.261, 1.904], [8.56, 2.197, 4.426], [0.748, 10.21, 6.634], [9.839, 8.117, 6.745], [7.354, 1.43, 7.855], [5.832, 3.938, 7.653]], "Si": [[9.116, 0.789, 4.87], [0.43, 0.759, 7.018], [2.257, 6.425, 0.808], [0.514, 10.714, 9.7], [5.245, 4.187, 6.177], [9.612, 4.986, 2.103]], "Ta": [[10.041, 7.611, 8.738], [3.575, 0.343, 3.005], [8.074, 9.606, 2.802], [6.464, 4.818, 1.346], [1.655, 5.565, 8.544], [5.012, 7.727, 6.033], [1.421, 3.296, 2.203], [6.092, 1.031, 1.041], [0.918, 8.442, 6.227], [3.879, 0.658, 9.75], [2.607, 4.781, 5.221], [0.059, 10.957, 2.122], [7.375, 7.765, 10.47], [4.416, 7.925, 9.562], [7.925, 8.941, 6.16], [7.781, 3.133, 8.37], [10.791, 4.039, 10.17]]}}, "structure_relaxed_by_dft": {"cubic_cell_side_angstrom": 10.97, "positions_angstrom": {"Al": [[9.842, 7.064, 4.151], [3.456, 1.453, 6.348], [10.338, 7.679, 1.168]], "Hf": [[5.359, 7.887, 2.278], [4.87, 4.244, 9.52], [8.261, 4.082, 4.835], [2.414, 8.049, 3.334], [6.454, 10.615, 8.344]], "O": [[7.495, 8.26, 1.498], [8.136, 7.341, 8.594], [5.924, 9.395, 6.599], [6.361, 9.248, 3.499], [8.701, 8.378, 4.317], [0.688, 2.931, 0.373], [4.416, 0.828, 7.736], [1.272, 5.62, 10.479], [3.943, 3.185, 5.945], [1.776, 1.621, 6.77], [0.102, 0.07, 0.226], [5.835, 6.716, 9.288], [2.859, 7.336, 10.464], [3.791, 2.586, 9.759], [3.505, 0.576, 4.808], [2.618, 8.551, 5.467], [6.294, 4.092, 4.955], [6.349, 2.799, 1.356], [10.963, 9.213, 9.281], [1.075, 3.767, 8.692], [9.59, 10.892, 3.537], [0.401, 7.928, 4.384], [2.238, 4.84, 1.581], [10.779, 4.221, 2.803], [2.136, 10.922, 9.618], [6.778, 7.195, 5.954], [1.104, 7.415, 7.812], [4.213, 0.368, 0.639], [5.393, 8.094, 0.241], [7.17, 9.474, 9.881], [6.79, 3.758, 9.873], [4.439, 7.651, 4.194], [1.581, 10.169, 2.884], [9.685, 6.595, 2.42], [9.431, 7.634, 10.642], [1.433, 5.159, 6.552], [8.138, 4.43, 2.62], [1.917, 3.403, 4.137], [10.437, 5.769, 8.82], [2.292, 6.139, 4.104], [3.438, 7.02, 1.863], [5.379, 0.821, 2.827], [3.857, 9.413, 2.594], [7.93, 10.637, 5.219], [2.736, 1.835, 2.189], [5.919, 5.981, 2.671], [8.419, 3.933, 6.836], [4.615, 9.76, 9.233], [7.415, 5.923, 0.336], [7.637, 0.077, 1.567], [9.342, 2.974, 9.371], [4.39, 5.605, 5.921], [9.47, 5.603, 4.898], [8.233, 9.854, 7.655], [4.801, 4.918, 0.397], [3.452, 5.382, 8.64], [3.976, 7.74, 7.596], [9.748, 4.903, 0.495], [1.084, 7.396, 1.492], [10.911, 0.762, 8.532], [10.176, 1.115, 5.982], [0.167, 1.687, 2.595], [5.985, 0.905, 10.028], [9.931, 9.207, 1.898], [8.494, 2.186, 4.376], [0.763, 10.196, 6.595], [9.806, 8.083, 6.688], [7.319, 1.404, 7.793], [5.831, 3.957, 7.614]], "Si": [[9.062, 0.794, 4.854], [0.437, 0.794, 6.978], [2.246, 6.361, 0.806], [0.507, 10.701, 9.66], [5.244, 4.194, 6.133], [9.572, 4.971, 2.093]], "Ta": [[9.982, 7.601, 8.695], [3.593, 0.322, 2.977], [8.034, 9.558, 2.78], [6.428, 4.783, 1.369], [1.61, 5.55, 8.489], [4.96, 7.707, 5.982], [1.411, 3.256, 2.224], [6.091, 1.018, 1.028], [0.921, 8.424, 6.193], [3.876, 0.706, 9.689], [2.591, 4.742, 5.201], [0.049, 10.902, 2.129], [7.315, 7.687, 10.399], [4.35, 7.885, 9.511], [7.884, 8.883, 6.127], [7.73, 3.106, 8.338], [10.755, 3.97, 10.133]]}}, "run_times": ["melt and quench on the learned potential PET-MAD-S 1.6 (with VASP's single points, to correct its pressure), 6 runs (96 to 103 atoms): 2,695 to 3,389 s each on 4 vCPUs (Intel Xeon).", "r²SCAN+rVV10 relaxation in VASP, 6 runs (96 to 103 atoms): 419 to 5,848 s each on 16 vCPUs (AMD EPYC, Intel Xeon).", "r²SCAN response to a field in VASP, 4 runs (96 to 103 atoms): 1,273 to 2,277 s each on 16 vCPUs (AMD EPYC, Intel Xeon).", "r²SCAN+rVV10 force constants in VASP, 4 runs (96 to 103 atoms): 698 to 986 s each on 16 vCPUs (AMD EPYC).", "r²SCAN+rVV10 elastic constants in VASP, 6 runs (96 to 103 atoms): 883 to 1,792 s each on 16 vCPUs (AMD EPYC, Intel Xeon).", "HSE06 levels in VASP, 4 runs (96 to 103 atoms): 218 to 324 s each on 16 vCPUs (AMD EPYC, Intel Xeon).", "r²SCAN optical spectrum in VASP, 4 runs (96 to 103 atoms): 579 to 1,007 s each on 16 vCPUs (AMD EPYC, Intel Xeon)."]}